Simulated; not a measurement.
{"formula": "LaMg2", "space_group": "Fd-3m", "property": "orbital make-up of the electronic states", "method": {"name": "r²SCAN, with Löwdin's projections of the states", "program": "our DFT code", "known_error": "In our tests on 61 crystals, our DFT code and VASP agreed within 0.05 eV on a centre and 1 point on a share nine times in ten, but another choice of orbitals often changes a share by 10 to 60% of itself, and typically moves a centre by 0.1 eV, or by 0.3 for an early metal's d and 0.7 for a metal's p."}, "notes": ["Our DFT code projects the states on free atoms' orbitals, made orthogonal by Löwdin's method, and our own script averages over energy, so counts and shares are approximate.", "A shell's centre is the mean energy of the middle 80% of its filled states, over all its element's atoms, and its marks are the means around their 10% and 90% points. Its count includes its share of the bonds, so a formally empty shell has one too.", "Energies are from the Fermi level, and states are counted down to −12 eV, or −17 for La 5d. A shell may have gaps between its marks, so its centre is a mean and needn't be a level. Weight in a distant band can pull a mark far out, and the centre too.", "Densities of states are of both spins, and are converged to about 5%, except beside narrow peaks and in dips. Those at the Fermi level are averaged over about 0.1 eV, so beside a steep edge they take in its tail.", "The rest of the states lies in shells that aren't named, such as most elements' outer s, or in no orbital, as between the atoms. Most metals' empty p shells aren't projected on, so their neighbours' counts and shares take in part of that weight.", "The d shell of La is wide enough to take in part of the neighbours' states, so its weight in the filled states and at the Fermi level can be too high.", "The f shell of La is empty in the free atom, so its count is mixed in from other states, and its weight in the filled states and at the Fermi level depends much on the projection."], "values": {"filled_shells": {"La 5d": {"electrons_per_atom": 2.8, "centre_eV": -1.13, "lower_mark_eV": -3.1, "upper_mark_eV": -0.3}, "La 4f": {"electrons_per_atom": 0.1, "centre_eV": -0.64, "lower_mark_eV": -2.0, "upper_mark_eV": -0.1}}, "states_at_the_fermi_level_per_eV_per_atom": 0.74, "mean_states_per_eV_per_atom_in_ranges_from_the_fermi_level": {"−1.5 to 0 eV": 0.7, "−0.3 to 0 eV": 0.59, "0 to 0.3 eV": 1.13, "0 to 1.5 eV": 1.03}, "shares_at_the_fermi_level_percent": {"La 5d": 64, "La 4f": 6, "the rest": 31}, "states_at_the_fermi_level_per_eV_per_atom_of_its_element": {"La 5d": 1.42, "La 4f": 0.12}}, "structure": {"origin_choice": 2, "cell": {"a": 8.791}, "sites": [["La", "8a", 0.125, 0.125, 0.125], ["Mg", "16d", 0.5, 0.5, 0.5]], "relaxed_in": "r²SCAN", "starting_structure": "a measured one from the Crystallography Open Database"}, "ground_state": {"method": "r²SCAN", "program": "our DFT code", "energy_above_hull_meV_per_atom": 0, "magnetic_order": "none"}, "notes_on_the_results": {"notes": ["Within 1.5 eV of the Fermi level the density of states, per eV and atom and averaged over about 0.1 eV, is highest (2.23) at the upper end of that range. Within 1.5 eV of the Fermi level it is lowest (0.22) at −1.35 eV."]}, "run_times": {"this_property": ["Our DFT code, r²SCAN single point with density of states (6 atoms, 7×7×7 k-mesh, 13×13×13 k-mesh for the density of states): 20 s on 4 vCPUs (AMD EPYC)."]}}